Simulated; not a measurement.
{"formula": "RbO2H2F", "space_group": "P-42_1m", "property": "Bader charges", "method": {"name": "r²SCAN, with Bader's analysis of the density", "program": "our DFT code", "known_error": "In our tests on over 100 crystals, our DFT code's and VASP's mean charges of an element differed by 0.01 e in the median, and by about 0.3 e at most, in perchlorates, where our DFT code's match a calculation with all the electrons."}, "notes": ["A Bader charge is not an oxidation state: in a salt it's usually smaller, and in an alloy it also counts how the atoms share the space.", "Our own script averages the atoms' charges, and gives any maximum of the density on a bond between two like atoms of a non-metal or metalloid to those atoms.", "The remaining notes are on the crystal's structure and ground state.", "The gap in r²SCAN is typically 20 to 30% too narrow, by our tests."], "values": {"mean_charges_e": {"Rb": 0.91, "O": -0.68, "H": 0.65, "F": -0.83}, "mean_basin_volumes_Å3": {"Rb": 26.3, "O": 16.1, "H": 1.4, "F": 17.1}}, "structure": {"cell": {"a": 12.062, "c": 4.346}, "sites": [["Rb", "2a", 0, 0, 0], ["Rb", "2c", 0, 0.5, 0.2679], ["Rb", "4e", 0.2355, 0.7355, 0.2547], ["O", "8f", 0.0022, 0.2122, 0.3599], ["O", "8f", 0.0083, 0.2179, 0.6937], ["H", "8f", 0.038, 0.7147, 0.7361], ["H", "8f", 0.0682, 0.2585, 0.3007], ["F", "4e", 0.1124, 0.6124, 0.7782], ["F", "4e", 0.3344, 0.8344, 0.7615]], "relaxed_in": "r²SCAN", "starting_structure": "a measured one from the Crystallography Open Database"}, "ground_state": {"method": "r²SCAN", "program": "our DFT code", "energy_above_hull_meV_per_atom": 146, "magnetic_order": "none"}, "run_times": {"this_property": ["Our DFT code, r²SCAN single point with Bader charges (48 atoms, 81 k-points): 19 s on 16 vCPUs (AMD EPYC)."]}}